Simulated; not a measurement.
{"title": "A matched pair for the selective deposition of HfO₂: Hf(OtBu)₄, with no inhibitor, on TiN(100) and on HfO₂", "precursor": "Hf(OtBu)₄ [tetrakis(tert-butoxo)hafnium]", "series": ["Selective deposition: Hf(OtBu)₄ [tetrakis(tert-butoxo)hafnium], with no inhibitor, on two surfaces. The first is each member in turn, and the second is amorphous HfO₂ with 6.7 OH per nm²", "Selective deposition: each precursor, with no inhibitor, on two surfaces. The first is bare TiN(100), and the second is amorphous HfO₂ with 6.7 OH per nm²"], "method": "Plane-wave PAW DFT, on periodic slabs. Learned potentials quenched any glass and proposed the poses and paths, and r²SCAN+rVV10 refined the lowest, so it gives the structures, bond lengths and charges. The other functionals' energies are single points on those structures, with hybrids only where the slab has a gap. A lower pose or path may exist, and only a few sorts of first reaction were searched.", "known_errors": "Such calculations failed our test of whether they predict a measured selectivity. A kinetic rule, which we fixed beforehand, turned their energies into a call of growth on one surface, on the other, or with no selectivity. It was right for 22 of 50 published cases (44%), where always saying “no selectivity” is right for 25. Of the 25 selective cases it got 6 and had 3 backwards, and it called 9 of the other 25 selective. Where all the functionals agreed it was right for 19 of 38. On 24 further cases it got 11, as does that same guess. This tests the slabs, the energies and that rule together, and says nothing of any one energy's accuracy. The simpler comparisons of rates that are given here weren't tested themselves, and neither they nor the methods' agreement should be read as a forecast of whether or where a film grows. Each surface is one small, ideal patch, which is taken to stay as it is. A rate is that of the most reactive site that was found, however scarce, so a face with few such sites can seem as reactive as one with many. Steps, grain boundaries, dirt, later reactions, the precursor's decomposition in the gas and the growth of nuclei are left out, so a ratio of first steps' rates isn't a film's selectivity. This method's transition states missed our check against measurements: r²SCAN+rVV10 put 18 of 19, mostly of small molecules on silicon and metals, lower against the gas than experiments do, and was off by 0.38 eV on average (76% of their mean size, or 3.7 decades in a rate at 250 °C), and rev-vdW-DF2 by 0.30 eV (59%). A second check judged r²SCAN+rVV10's mean errors by pass marks that we fixed beforehand. Its measurements are mostly of small molecules, and its desorptions mostly of weakly bound ones, near 200 K. The 55 free-energy barriers to desorption from metals were 22% off, mostly too high, which passes, but is no better than guessing one value for all (rev-vdW-DF2 was 30% off, mostly too low, and misses). Without Au and Ag r²SCAN+rVV10's error is 32%, which would miss. The 31 on bare oxides and graphite were 18% off, which passes (rev-vdW-DF2 was 29% off, and misses). The 20 prefactors of desorption were 1.5 decades off, mostly too high, which only just passes, but is no better than guessing one value for all. The 16 free-energy barriers to a first reaction on metals were 26% off, mostly too low, which misses (rev-vdW-DF2 was 26% off, mostly too low, and misses). The 14 free-energy barriers to a layer's decomposition on metals were 51% off, mostly too high, which misses, and is no better than guessing one value for all (rev-vdW-DF2 was 50% off, and misses). The worst was four times too high, in a perfect layer that left its fragments no free site, and 3 more layers gave no value. The 10 chances that a precursor reacts at a collision were 4.2 decades off, too high in 8, which misses, and is no better than guessing one value for all (rev-vdW-DF2 was 4.0 decades off, too high in 8, and misses). About half of those references are our estimates from the dose that saturates a face, whereas the calculation is for its best site. The 12 chances that H₂ or CH₄ reacts at a collision with a metal were 1.6 decades off, too high in 12, which passes (rev-vdW-DF2 was 1.0 decades off, too high in 10, and passes). The 43 full layers' densities were 27% off, which misses. On metals the outcome was right for 42 of 43 molecules that react on heating, and 18 of 27 that leave whole, which misses. Another 5 of its slowest cases hadn't ended. No rate was checked for a precursor of Mo, Ru or Hf, on a native oxide, or for any precursor on a layer. ", "definitions": "Energies are electronic ones, in eV, with no zero-point term. A binding energy, a top and a reaction energy count from the surface and the molecule apart, and are negative where they lie lower. A reaction's top is its highest saddle, or what stands in for one, and its products may lie higher still. Its barrier is that top above the whole molecule's bound state, as it's given. No barrier was searched between that state and the gas or a path's start, so the desorption barrier is taken as the binding's size. A reaction's values are those of the site where its path was followed, and its product may lie lower at another. A table of the fastest reaction's rates takes each method's own fastest at each temperature. A star marks what is bound to the surface, and ·H a molecule or ligand that has taken up a hydrogen.", "rates": {"about": "Rates are by transition-state theory, from each named method's energies on r²SCAN+rVV10's structures, with a value for each temperature. The spread is the range of the methods' logarithms. rev-vdW-DF2 and optB88-vdW are close kin, so their agreement shows little. Gases are ideal, with their translation, rigid rotation, symmetry number and spin. Calculated vibrations are r²SCAN+rVV10's harmonic ones, of the whole molecule and of the surface's light atoms that it engages. A small imaginary one counts as real, and any under 50 cm⁻¹ is raised to that. Estimated vibrations come from a rule of ours, which turns a gas's rigid motions into soft vibrations and is fitted to calculated ones, so their prefactors are only typical ones. On 919 calculated states, most of them outside that fit, it misses the free energy's thermal part by 12% on average (about 13-fold in a rate at 280 °C), and by far more with bulky ligands, so it's shifted to match a like calculated state where there is one. Every site is taken to cover 0.2 nm², to match the calculated one, to ignore its neighbours and to trap each molecule that strikes it while it's empty. Desorption follows from that by detailed balance. “At once” marks a constant over kT/h, about 10¹³ s⁻¹, where this theory fails and no spread is given. A reaction's rate is how fast an unreacted site is converted for good, if that were its only reaction. A product can fall back until its by-product leaves, or until a further step uses it up, which is assumed to take a second. Only the time that a site spends unreacted is counted, so a rate can exceed that step's. The rate includes the wait for a molecule, so it can't exceed the collisions, and methods that all reach that limit may still differ on the barrier. Tunnelling, other conformers and a weakly bound molecule's free gliding are left out, so the spread isn't the whole error. These are single steps on an ideal face, and not rates of growth.", "celsius": [150, 250, 350], "pressures_Pa": {"precursor": 10}}, "surfaces": {"TiN(100)": {"is": "bare TiN(100)", "work_function_eV": {"r²SCAN+rVV10": 2.78}}, "HfO₂": {"is": "amorphous HfO₂ with 6.7 OH per nm²", "note": "This is one patch of 1.2 nm² of one glass, whose sites differ from each other and from other patches'.", "slab's_band_edges_from_the_vacuum_eV": {"r²SCAN+rVV10": {"highest_filled": -5.68, "lowest_empty": -1.39}, "HSE06-D3(BJ)": {"highest_filled": -6.37, "lowest_empty": -1.07}}}}, "precursor_on_the_clean_surfaces": {"TiN(100)": {"cell": "1.78 nm², 160 atoms before the gas, 3×3 k-points and 540 eV", "whole_molecule": {"held_by": "1 bond between its Hf and the face's N and 4 bonds between its O and the face's Ti", "shortest_distances_Å": {"its Hf to the face's N": 1.99, "its O to the face's Ti": 2.23}, "its_most_stretched_bond": "Hf–O, by 9%", "bader_charge_of_the_bound_molecule_e": -0.59, "binding_energy_eV": {"r²SCAN+rVV10": -3.72, "rev-vdW-DF2": -2.93, "optB88-vdW": -3.46, "spread": "0.79 eV (21%)"}, "vibrations": "calculated", "desorption": {"log10_prefactor_per_second_at_250_C": 25.3, "log10_rate_constant_per_second": {"r²SCAN+rVV10": [-18.3, -10.0, -4.3], "rev-vdW-DF2": [-8.9, -2.3, 2.1], "optB88-vdW": [-15.3, -7.5, -2.2], "spread": [9.4, 7.7, 6.4]}}}, "fastest_reaction_by_r²SCAN+rVV10_at_250_C": {"equation": "Hf(OtBu)₄ → Hf(OtBu)₃* + OtBu*", "doubts": ["Some of these results are doubtful; see the notes after them."], "sort": "scission of its Hf–OtBu bond", "lengths_at_its_top_Å": {"Hf–O, parting": 3.47}, "bader_charge_of_the_gas's_atoms_at_its_end_e": -0.47, "barrier_eV": {"r²SCAN+rVV10": 1.93, "rev-vdW-DF2": 1.73, "optB88-vdW": 1.74, "spread": "0.20 eV (10%)"}, "top_eV": {"r²SCAN+rVV10": -1.79, "rev-vdW-DF2": -1.19, "optB88-vdW": -1.72, "spread": "0.60 eV (34%)"}, "reaction_energy_eV": {"r²SCAN+rVV10": -2.67, "rev-vdW-DF2": -2.04, "optB88-vdW": -2.57, "spread": "0.63 eV (24%)"}, "vibrations": "calculated", "log10_prefactor_per_second_at_250_C": 14.5, "notes_on_the_results": {"doubts": ["By r²SCAN+rVV10 at 250 °C its product mostly falls back, so its rate rests on the assumed further step, and would be higher if that is quicker.", "On its path the molecule comes near its periodic image, so the values include that contact."]}}, "other_reactions": [{"equation": "Hf(OtBu)₄ → C₁₆H₃₅HfO₄* + H*, by C–H scission, with the H going to the face's N", "doubts": ["Some of these results are doubtful; see the notes after them."], "r²SCAN+rVV10": {"top_eV": -2.39, "reaction_energy_eV": -2.42}, "notes_on_the_results": {"doubts": ["At 250 °C its product mostly falls back.", "Its product is only a shoulder just past the saddle, and no settled form of it was found."]}}]}, "HfO₂": {"cell": "2.39 nm², 210 atoms before the gas, 1×1 k-points and 540 eV", "whole_molecule": {"held_by": "2 bonds between its Hf and the face's O, 1 bond between its O and the face's Hf and 3 hydrogen bonds between its O and the face's H", "shortest_distances_Å": {"its Hf to the face's O": 2.16, "its O to the face's Hf": 2.27, "its O to the face's H": 1.61}, "its_most_stretched_bond": "Hf–O, by 17%", "bader_charge_of_the_bound_molecule_e": 0.02, "binding_energy_eV": {"r²SCAN+rVV10": -2.5, "rev-vdW-DF2": -1.85, "optB88-vdW": -2.44, "HSE06-D3(BJ)": -2.52, "ωB97M-V": -2.71, "spread": "0.86 eV (34%)"}, "vibrations": "calculated", "desorption": {"log10_prefactor_per_second_at_250_C": 25.4, "log10_rate_constant_per_second": {"r²SCAN+rVV10": [-3.1, 2.4, 6.1], "rev-vdW-DF2": [4.8, 8.7, 11.4], "optB88-vdW": [-2.4, 3.0, 6.5], "HSE06-D3(BJ)": [-3.2, 2.3, 6.0], "ωB97M-V": [-5.5, 0.4, 4.4], "spread": [10.3, 8.3, 7.0]}}}, "fastest_reaction_by_r²SCAN+rVV10_at_250_C": {"equation": "O–H* + Hf(OtBu)₄ → O–Hf(OtBu)₃* + tBuOH", "sort": "exchange of its OtBu with the face's O–H", "lengths_at_its_top_Å": {"O–H, parting": 1.21, "H–O, forming": 1.22, "Hf–O, forming": 2.18}, "barrier_eV": {"r²SCAN+rVV10": 0.43, "rev-vdW-DF2": 0.34, "optB88-vdW": 0.39, "HSE06-D3(BJ)": 0.38, "ωB97M-V": 0.58, "spread": "0.24 eV (56%)"}, "top_eV": {"r²SCAN+rVV10": -2.08, "rev-vdW-DF2": -1.5, "optB88-vdW": -2.05, "HSE06-D3(BJ)": -2.13, "ωB97M-V": -2.12, "spread": "0.63 eV (30%)"}, "reaction_energy_with_the_by_product_in_the_gas_eV": {"r²SCAN+rVV10": -1.41, "rev-vdW-DF2": -1.07, "optB88-vdW": -1.36, "HSE06-D3(BJ)": -1.52, "ωB97M-V": -1.38, "spread": "0.45 eV (32%)"}, "desorption_barrier_of_the_by_product_eV": {"r²SCAN+rVV10": 0.82, "rev-vdW-DF2": 0.6, "optB88-vdW": 0.87, "HSE06-D3(BJ)": 0.81, "ωB97M-V": 0.93, "spread": "0.33 eV (40%)"}, "vibrations": "calculated", "log10_prefactor_per_second_at_250_C": 13.3, "notes_on_the_results": {"doubts": ["A neighbouring proton served, and at the path's end its group hasn't got the reacting group's own in return."]}}, "other_reactions": [{"equation": "Hf(OtBu)₄ → Hf(OtBu)₃* + OtBu*", "doubts": ["Its top is the highest structure on the lowest way through all that DFT's search calculated, and may be no true saddle.", "Some of these results are doubtful; see the notes after them."], "r²SCAN+rVV10": {"top_eV": -1.57, "reaction_energy_eV": -1.97}, "notes_on_the_results": {"doubts": ["At 250 °C its product mostly falls back.", "Its reaction energy is that of a lower form of the product, to which no way was calculated."]}}]}}, "comparison": {"about": "These are calculated steps on ideal slabs, and no forecast of whether or where a film grows, even where the methods agree. A rule that we built on such steps called 22 of 50 published cases of selective deposition rightly (44%), where always saying “no selectivity” gets 25. What follows comes from the same states as the rates above. The precursor's uptake is how often an empty site gains it for at least a second. Where the bound molecule stays that long, every collision is assumed to count, less any that a calculated saddle before that state turns back. Otherwise it's the collisions times the chance of its likeliest reaction that leaves its central atom there. It has a range where a product can fall back or carry that atom off, or where the whole molecule, if it ignored its neighbours, would fill most sites but leaves within a second, as the further step that uses that state up takes a second or no time. Where r²SCAN+rVV10 has a by-product leave within that second, its calculated exit is the further step, and gives no range.", "log10_of_the_precursor's_uptake_on_TiN(100)_over_that_on_HfO₂": {"r²SCAN+rVV10": [0.0, 0.0, 0.0], "rev-vdW-DF2": [0.0, 0.0, "-7.0 to 0.3"], "optB88-vdW": [0.0, 0.0, 0.0], "spread": [0.0, 0.0, 7.0]}, "at_250_C": "By r²SCAN+rVV10, on TiN(100) the precursor binds by 3.7 eV and stays, and is assumed to be taken up at every collision, which is an upper limit, as any barrier on its way in is left out. On HfO₂ the precursor is taken up by reacting (O–H* + Hf(OtBu)₄ → O–Hf(OtBu)₃* + tBuOH), at about 10^4 s⁻¹. Its calculated uptake is within tenfold on the two by all 3 methods. It's over 1 s⁻¹ on both by all 3 methods."}, "run_times": {"about": "Measured hours of all the calculations that this pair draws on, most of which other records share. A card is a GPU.", "programs": ["dft", "dft", "PET-MAD-S 1.6.0", "dft-python", "simple-dftd3 1.7"], "r²SCAN+rVV10": {"core_hours": 4586.9}, "rev-vdW-DF2": {"core_hours": 83.28}, "optB88-vdW": {"core_hours": 147.82}, "HSE06-D3(BJ)": {"core_hours": 0.1, "card_hours": 0.17}, "ωB97M-V": {"core_hours": 0.22, "card_hours": 0.57}, "searches, and other runs": {"core_hours": 698.77, "card_hours": 0.14}}}